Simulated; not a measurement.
{"subject": "A step of wet etching: the Si–Si bond of Si(OH)F–Si on an edge of a ten-atom cage cut from silicon and capped with H, as on a (100) face, attacked in water by H₂O₂ with F⁻, as an oxidant, with 3 further water molecules", "context": "The cluster is a free molecule that stands for one site of silicon, with no lattice to hold it. The etchant is met in buffered HF with H₂O₂. Clusters and etchants are crossed systematically, so this needn't be a workable etch, and one step's rate isn't a film's etch rate.", "cluster_smiles": "O[Si:1]1(F)[SiH]2[SiH2][SiH]3[SiH2][SiH]([SiH2]2)[SiH2][SiH:2]1[SiH2]3", "etchant_smiles": "[OH:3][OH:4].[F-]", "numbered_atoms": "1 is the centre, 2 leaves it, and 3 or an atom like it attacks, and parts from 4. Protons on N, O, S and halogens are free to move, so the names are of the starting forms.", "total_charge": -1, "method": {"search": "A learned potential (OrbMol-v2), with a correction for the solvent that we fitted to DFT, searched at random for the complexes, intermediates and saddles, with protons passing directly or by way of the other molecules. It kept only paths on which the named etchant breaks the named bond, though a water may bind the centre too, and which leave the cluster's other bonds whole. So an attack by another of the molecules, on another bond or on a capping group may be faster. Most of that search ran on a quicker network that we taught to copy the potential, which then refined the lowest. All structures are closed shells, so no path by way of radicals, or of the solid's own electrons and holes, was searched.", "structures_and_vibrations": "B3LYP-D4 in PySCF, in a C-PCM continuum of water with SMD's radii (but at least 2 Å for metals), then converged the lowest candidates, followed each saddle downhill to both its ends by relaxations in short steps, and gave the vibrations, by differences of its forces. Its basis is def2-SVP on H to F, and def2-TZVP on heavier atoms without the main groups' f functions, with diffuse functions on N, chalcogens and halogens. Every structure, vibration and energy here is from DFT or beyond. ", "energies": "Final energies are single points by PySCF, in the def2-TZVPD basis with density fitting, in SMD's continuum of water at 25 °C, with SMD18's radii for Br and I and at least 2 Å for each metal. Elements past Kr have def2's scalar-relativistic core potentials, and there is no other relativity, no spin–orbit coupling and no counterpoise correction. The second continuum is C-PCM, with 1.2 times the van der Waals radii (1.32 Å for H, and at least 2.4 Å for metals) and no surface tensions. The values in a vacuum are on the same structures. There most ions with two or more negative charges don't bind their last electrons, which only the basis holds in. CCSD(T) is a composite estimate of its basis limit in a vacuum, with ωB97M-V's solvation energy added: Hartree–Fock in quadruple zeta, MP2's correlation extrapolated from triple and quadruple zeta (both by PySCF), and Psi4's DLPNO-CCSD(T) less its local MP2 in triple zeta, with its normal cut-offs, but for a tight one on pairs and looser ones on triples. The bases are jun-cc-pV(n+d)Z for H, B to F and Al to Cl, cc-pwCVnZ for the d block, and aug-cc-pwCVnZ less its highest diffuse shell for the heavier p block, with core potentials from Cu on. The d block's outer cores and the heavier p block's d shells are correlated, and other cores are frozen. On 14 small reactions of ours, the local approximation was 0.014 eV (0.6% of their mean size) from canonical CCSD(T) on average, and at most 0.04 eV (3%), and bound every complex a little too weakly.", "charges_and_bond_orders": "Charges, Wiberg's bond orders (both in intrinsic atomic orbitals) and frontier levels are ωB97M-V's in SMD. Atoms are numbered by their lines in that point's own structure, and angles are in degrees.", "free_energies": "A free energy adds to each method's energy the zero-point and thermal terms of a rigid rotor and harmonic oscillator, with Grimme's free-rotor entropy for soft modes, at 1 mol/L. Each state is the lowest arrangement that was found for it, with no symmetry number or entropy of conformers, so values are for one bond. Changes of conformer and of hydrogen bonds, the moves of protons away from an intermediate's centre or within the reactants' and products' complexes, and a metal's uptake of water are all taken to be fast.", "barriers_and_rates": "The barrier is the largest rise in free energy along the path, from the separate reactants, their complex, or any intermediate that is reached before that rise's top. B3LYP-D4, with estimated thermal terms, judges which minima off the path are so reached. But where such a minimum seemed deep enough to raise the barrier, and its way in lay within about 30 kJ/mol of that top, ωB97M-V at 25 °C settles it for all methods. Every method's barrier is along the path that is lowest by ωB97M-V, which needn't be its own lowest. Rates are Eyring's, with no tunnelling or recrossing. The continuum is that of pure water at 25 °C at every temperature, which is a rough stand-in for a hot or concentrated bath, and its own entropy is counted in the energy. Bringing molecules together costs a gas's entropy here, so a barrier from the separate reactants probably grows too fast with temperature, by roughly 15 kJ/mol in 100 K, and these rates give no reliable activation energy."}, "known_errors": "These calculations missed their check against measurements, in every method. On 31 measured rates of molecules in water, ωB97M-V's barriers are 13 kJ/mol (17%) off on average, which is over a hundredfold in rate. It orders 49 of 53 clearly different pairs of molecules' rates rightly, but its differences are about as far off as the measured ones are large. Against 19 etch rates of Si, Ge and their compounds, each taken as one site's barrier, it's 27 kJ/mol (30%) off, and orders only 16 of 21 clear pairs rightly, so it doesn't predict selectivities. Its 22 activation energies are 30 kJ/mol (51%) too low on average. No molecule tested an oxidation, fluoride's attack on Si, or any bond of Si or Ge but Si–O, and nothing tested HfO₂, ZrO₂, a low-k film or any III–V compound but AlN. For Si–Si and Si–H bonds, ωB97M-V's barriers are 4 kJ/mol (5%) off on average against five etch rates of silicon, in baths with no oxidant. In our oxidations by peroxides, ωB97M-V is on average 14 kJ/mol (about 12% of the barrier) above CCSD(T) at 100 highest saddles whose O–O is over 1.7 Å, by up to 49, but on average level with it at 292 shorter ones. So a barrier with a long O–O is probably too high, and its choice between two mechanisms with unlike O–O lengths is unreliable. The products' complex is the lowest oxidised form that was found, which may lie further steps beyond the last saddle. In our own tests, three new searches in place of the one, with an earlier and less thorough way of following them up, moved 102 barriers by 4 kJ/mol (6%) on average, 13 of them by over 10, and by at most 26. Converging and vibrating the structures again in a triple-zeta basis on every atom moved 21 smaller cases' barriers by 1.2 kJ/mol (1.4%) on average, and by at most 4. The forces leave out the grid's response. Adding it, on a finer grid, moved 34 structures' free energies by 0.3 kJ/mol on average (0.4% of a typical barrier), and by at most 3.", "separate_reactants": {"about": "The zero of every level is the cluster alone at 1 mol/L, and the etchant together with its waters at 1 mol/L, each in the continuum. That leaves out the coming together of F⁻ and H₂O₂ from a dilute bath, whose free energy is −6 kJ/mol by ωB97M-V at 1 mol/L, from three waters round each. The etchant's waters are arranged as in a further search, for forms with fewer hydrogen bonds, whose softer vibrations lower the free energy. ", "cluster": {"centre": "Si2", "centre's_charge": 1.17, "centre's_neighbours": [{"atoms": "Si2–Si11", "group": "SiH(Si)(Si), which leaves", "length_ang": 2.345, "bond_order": 0.93, "charge": -0.03}, {"atoms": "Si2–O1", "group": "OH", "length_ang": 1.651, "bond_order": 0.8, "charge": -0.89, "hydrogen_bonds_accepted": 0, "angle_from_the_leaving_atom": 107}, {"atoms": "Si2–F3", "group": "F", "length_ang": 1.641, "bond_order": 0.6, "charge": -0.59, "hydrogen_bonds_accepted": 0, "angle_from_the_leaving_atom": 108}, {"atoms": "Si2–Si4", "group": "SiH(Si)(Si)", "length_ang": 2.351, "bond_order": 0.92, "charge": -0.05, "angle_from_the_leaving_atom": 113}], "highest_filled_eV": -9.118, "lowest_empty_eV": 0.292}, "etchant_with_its_waters": {"molecules": "H₂O₂ + F⁻ + 3 H₂O", "highest_filled_eV": -10.671, "imaginary_modes_counted_as_real_per_cm": ["10i"]}}, "mechanism": "oxidation in several steps", "lowest_path_found": [{"point": "the reactants' complex", "molecules": "Si₁₀H₁₅OF + H₂O₂ + F⁻ + 3 H₂O", "free_energy_at_25_C_kJ_per_mol": {"ωB97M-V": 25.0, "PBE0-D3(BJ)": 16.4, "r²SCAN-D4": 15.1, "LC-ωPBE-D3(BJ)": 27.5, "ωB97M-V in C-PCM": 20.8}, "energy_without_thermal_terms_by_ωB97M-V_kJ_per_mol": -55.6, "centre": "Si2", "centre's_charge": 1.17, "centre's_neighbours": [{"atoms": "Si2–Si11", "group": "SiH(Si)(Si), which leaves", "length_ang": 2.35, "bond_order": 0.93, "charge": -0.04}, {"atoms": "Si2–O1", "group": "OH", "length_ang": 1.631, "bond_order": 0.83, "charge": -0.9, "hydrogen_bonds_accepted": 1, "angle_from_the_leaving_atom": 110}, {"atoms": "Si2–F3", "group": "F", "length_ang": 1.646, "bond_order": 0.59, "charge": -0.59, "hydrogen_bonds_accepted": 0, "angle_from_the_leaving_atom": 107}, {"atoms": "Si2–Si4", "group": "SiH(Si)(Si)", "length_ang": 2.354, "bond_order": 0.91, "charge": -0.05, "angle_from_the_leaving_atom": 112}], "imaginary_modes_counted_as_real_per_cm": ["28i"]}, {"point": "saddle 1", "what": "Between the two ends of its descents, Si2–O14 forms, H35 moves from O14 to O17 and H39 moves from O17 to F15.", "unstable_mode_per_cm": "516i", "that_mode_mostly_changes": ["O14–H35", "O17–H35"], "free_energy_at_25_C_kJ_per_mol": {"ωB97M-V": 49.4, "PBE0-D3(BJ)": 51.9, "r²SCAN-D4": 35.4, "LC-ωPBE-D3(BJ)": 57.2, "ωB97M-V in C-PCM": 44.2}, "energy_without_thermal_terms_by_ωB97M-V_kJ_per_mol": -35.2, "centre": "Si2", "centre's_charge": 1.17, "centre's_neighbours": [{"atoms": "Si2–Si11", "group": "SiH(Si)(Si), which leaves", "length_ang": 2.375, "bond_order": 0.87, "charge": -0.04}, {"atoms": "Si2–O1", "group": "OH", "length_ang": 1.677, "bond_order": 0.74, "charge": -0.88, "hydrogen_bonds_accepted": 1, "angle_from_the_leaving_atom": 125}, {"atoms": "Si2–F3", "group": "F", "length_ang": 1.727, "bond_order": 0.46, "charge": -0.65, "hydrogen_bonds_accepted": 0, "angle_from_the_leaving_atom": 91}, {"atoms": "Si2–Si4", "group": "SiH(Si)(Si)", "length_ang": 2.359, "bond_order": 0.89, "charge": -0.02, "angle_from_the_leaving_atom": 113}, {"atoms": "Si2–O14", "group": "O(O)", "length_ang": 1.974, "bond_order": 0.38, "charge": -0.46, "hydrogen_bonds_accepted": 1, "angle_from_the_leaving_atom": 84}], "other_changing_bonds": [{"atoms": "O14–H35", "length_ang": 1.237, "bond_order": 0.39}, {"atoms": "F15–H39", "length_ang": 1.382, "bond_order": 0.23}, {"atoms": "O17–H35", "length_ang": 1.18, "bond_order": 0.45}, {"atoms": "O17–H39", "length_ang": 1.051, "bond_order": 0.61}]}, {"point": "intermediate 1", "what": "an adduct", "molecules": "Si₁₀H₁₆O₃F⁻ + HF + 3 H₂O", "free_energy_at_25_C_kJ_per_mol": {"ωB97M-V": 31.6, "PBE0-D3(BJ)": 36.5, "r²SCAN-D4": 21.7, "LC-ωPBE-D3(BJ)": 42.7, "ωB97M-V in C-PCM": 20.9}, "energy_without_thermal_terms_by_ωB97M-V_kJ_per_mol": -52.4, "centre": "Si2", "centre's_charge": 1.2, "centre's_neighbours": [{"atoms": "Si2–Si11", "group": "SiH(Si)(Si), which leaves", "length_ang": 2.376, "bond_order": 0.85, "charge": -0.04}, {"atoms": "Si2–O1", "group": "OH", "length_ang": 1.705, "bond_order": 0.69, "charge": -0.86, "hydrogen_bonds_accepted": 1, "angle_from_the_leaving_atom": 126}, {"atoms": "Si2–F3", "group": "F", "length_ang": 1.763, "bond_order": 0.44, "charge": -0.66, "hydrogen_bonds_accepted": 0, "angle_from_the_leaving_atom": 91}, {"atoms": "Si2–Si4", "group": "SiH(Si)(Si)", "length_ang": 2.362, "bond_order": 0.87, "charge": -0.03, "angle_from_the_leaving_atom": 113}, {"atoms": "Si2–O14", "group": "O(O)", "length_ang": 1.81, "bond_order": 0.5, "charge": -0.54, "hydrogen_bonds_accepted": 1, "angle_from_the_leaving_atom": 84}]}, {"point": "saddle 2", "what": "Between the two ends of its descents, Si11–O13 forms, Si2–Si11 breaks, O13–O14 breaks, H34 moves from O17 to O18, H39 moves from F15 to O17 and H41 moves from O18 to O14.", "unstable_mode_per_cm": "292i", "that_mode_mostly_changes": ["O13–O14", "Si11–O13"], "free_energy_at_25_C_kJ_per_mol": {"ωB97M-V": 56.4, "PBE0-D3(BJ)": 47.1, "r²SCAN-D4": 14.9, "LC-ωPBE-D3(BJ)": 82.5, "ωB97M-V in C-PCM": 42.7}, "energy_without_thermal_terms_by_ωB97M-V_kJ_per_mol": -22.9, "centre": "Si2", "centre's_charge": 1.31, "centre's_neighbours": [{"atoms": "Si2–Si11", "group": "SiH(Si)(Si), which leaves", "length_ang": 2.51, "bond_order": 0.63, "charge": -0.07}, {"atoms": "Si2–O1", "group": "OH", "length_ang": 1.681, "bond_order": 0.7, "charge": -0.88, "hydrogen_bonds_accepted": 1, "angle_from_the_leaving_atom": 97}, {"atoms": "Si2–F3", "group": "F", "length_ang": 1.724, "bond_order": 0.46, "charge": -0.62, "hydrogen_bonds_accepted": 1, "angle_from_the_leaving_atom": 163}, {"atoms": "Si2–Si4", "group": "SiH(Si)(Si)", "length_ang": 2.368, "bond_order": 0.86, "charge": -0.06, "angle_from_the_leaving_atom": 100}, {"atoms": "Si2–O13", "group": "O(O)", "length_ang": 1.712, "bond_order": 0.67, "charge": -0.56, "hydrogen_bonds_accepted": 0, "angle_from_the_leaving_atom": 71}], "other_changing_bonds": [{"atoms": "Si11–O13", "length_ang": 2.539, "bond_order": 0.13}, {"atoms": "O13–O14", "length_ang": 1.586, "bond_order": 0.84}, {"atoms": "F15–H39", "length_ang": 1.057, "bond_order": 0.5}, {"atoms": "O17–H39", "length_ang": 1.328, "bond_order": 0.33}]}, {"point": "the products' complex", "molecules": "Si₁₀H₁₅O₂F + F⁻ + 4 H₂O", "free_energy_at_25_C_kJ_per_mol": {"ωB97M-V": -493.4, "PBE0-D3(BJ)": -473.9, "r²SCAN-D4": -492.6, "LC-ωPBE-D3(BJ)": -479.9, "ωB97M-V in C-PCM": -498.8}, "energy_without_thermal_terms_by_ωB97M-V_kJ_per_mol": -578.8, "centre": "Si2", "centre's_charge": 1.6, "centre's_neighbours": [{"atoms": "Si2–Si11", "group": "SiH(O)(Si)(Si), which leaves", "length_ang": 3.2, "bond_order": 0, "charge": 0.69}, {"atoms": "Si2–O1", "group": "OH", "length_ang": 1.616, "bond_order": 0.82, "charge": -0.92, "hydrogen_bonds_accepted": 1}, {"atoms": "Si2–F3", "group": "F", "length_ang": 1.628, "bond_order": 0.6, "charge": -0.59, "hydrogen_bonds_accepted": 0}, {"atoms": "Si2–Si4", "group": "SiH(Si)(Si)", "length_ang": 2.334, "bond_order": 0.89, "charge": -0.07}, {"atoms": "Si2–O13", "group": "O(Si)", "length_ang": 1.626, "bond_order": 0.73, "charge": -1.01, "hydrogen_bonds_accepted": 0}]}], "barrier": {"at_25_C_kJ_per_mol": {"ωB97M-V": 56.4, "PBE0-D3(BJ)": 51.9, "r²SCAN-D4": 35.4, "LC-ωPBE-D3(BJ)": 82.5, "ωB97M-V in C-PCM": 44.2}, "range_over_the_methods_kJ_per_mol": 47.1, "that_range_as_percent_of_ωB97M-V's_barrier": 83, "by_ωB97M-V_it_runs": "from the separate reactants to saddle 2", "its_parts_by_ωB97M-V_kJ_per_mol": {"energy_in_a_vacuum": -122.1, "the_continuum": 99.2, "zero_point_energy": 7.1, "thermal_enthalpy": -8.1, "minus_T_times_entropy": 80.3}, "the_same_rise_by_the_structures'_B3LYP-D4_kJ_per_mol": 54.3}, "rates": [{"celsius": 25, "barrier_by_ωB97M-V_kJ_per_mol": 56.4, "log10_of_the_rate_per_second_with_1_mol_per_L_of_etchant_with_its_parts_together": {"ωB97M-V": 2.9, "PBE0-D3(BJ)": 3.7, "r²SCAN-D4": 6.6, "LC-ωPBE-D3(BJ)": -1.7, "ωB97M-V in C-PCM": 5.0}}, {"celsius": 80, "barrier_by_ωB97M-V_kJ_per_mol": 70.7, "log10_of_the_rate_per_second_with_1_mol_per_L_of_etchant_with_its_parts_together": {"ωB97M-V": 2.4, "PBE0-D3(BJ)": 3.0, "r²SCAN-D4": 5.4, "LC-ωPBE-D3(BJ)": -1.5, "ωB97M-V in C-PCM": 4.1}}], "net_reaction": {"about": "That bond's reaction with the neutral reagent, between separate molecules in the continuum with no explicit water, each at 1 mol/L but for water, which is pure. The path's own products may differ from these, as by taking up water. Against eight measured equilibria, ωB97M-V's net reactions are 28 kJ/mol (109%) too favourable for the four in which HF replaces a borate's OH, and 6 (47%) off on average for the rest.", "smiles": "OO + O[Si]1(F)[SiH]2[SiH2][SiH]3[SiH2][SiH]([SiH2]2)[SiH2][SiH]1[SiH2]3 >> O + O[Si]1(F)O[SiH]2[SiH2][SiH]3[SiH2][SiH]([SiH2]2)[SiH2][SiH]1[SiH2]3", "free_energy_at_25_C_kJ_per_mol": {"ωB97M-V": -516.9, "PBE0-D3(BJ)": -491.8, "r²SCAN-D4": -508.2, "LC-ωPBE-D3(BJ)": -505.8, "CCSD(T)": -524.1, "ωB97M-V in C-PCM": -519.0}, "energy_without_thermal_terms_by_ωB97M-V_kJ_per_mol": -532.4}, "starts_in_the_search": 8644, "series": ["A bond on an edge of a ten-atom cage cut from silicon and capped with H, as on a (100) face, in which what changes is the centre's groups", "Si(OH)F–Si on an edge of a ten-atom cage cut from silicon and capped with H, as on a (100) face with each etchant"], "structures_ang": {"the separate cluster": ["O 1.305 3.374 -0.833", "Si 0.378 2.084 -1.282", "F -0.307 2.451 -2.728", "Si 1.627 0.115 -1.586", "Si 2.592 -0.420 0.487", "Si 0.909 -0.690 2.102", "Si -0.546 -2.404 1.425", "Si -1.532 -1.852 -0.633", "Si 0.149 -1.584 -2.251", "Si -2.754 0.138 -0.391", "Si -1.330 1.868 0.309", "Si -0.308 1.303 2.346", "H 2.168 3.522 -1.252", "H 2.679 0.344 -2.618", "H 3.526 0.664 0.897", "H 3.372 -1.682 0.364", "H 1.534 -1.048 3.409", "H 0.208 -3.681 1.294", "H -1.606 -2.597 2.453", "H -2.453 -2.946 -1.059", "H -0.456 -1.234 -3.565", "H 0.896 -2.862 -2.410", "H -3.392 0.508 -1.685", "H -3.831 -0.058 0.618", "H -2.070 3.157 0.424", "H -1.351 1.124 3.393", "H 0.595 2.406 2.774"], "the reactants' complex": ["O -0.805 -0.573 -1.845", "Si 0.733 -0.138 -1.521", "F 1.620 -0.344 -2.892", "Si 1.739 -1.483 0.128", "Si 0.632 -1.099 2.162", "Si 0.754 1.175 2.729", "Si 3.007 1.805 2.919", "Si 4.108 1.450 0.876", "Si 3.985 -0.830 0.328", "Si 3.081 2.751 -0.786", "Si 0.821 2.150 -0.991", "Si -0.266 2.475 1.063", "O -4.991 -0.816 -1.453", "O -5.004 -1.059 -0.031", "F -1.527 -2.902 -1.733", "O -3.880 -2.920 -3.008", "O -3.013 -2.801 0.396", "O -3.039 0.986 -1.697", "H -1.098 -1.572 -1.811", "H 1.644 -2.922 -0.254", "H 1.263 -1.914 3.237", "H -0.794 -1.514 2.053", "H 0.057 1.400 4.028", "H 3.096 3.243 3.297", "H 3.664 1.007 3.991", "H 5.540 1.851 1.002", "H 4.655 -1.629 1.391", "H 4.697 -1.084 -0.955", "H 3.774 2.552 -2.089", "H 3.190 4.192 -0.423", "H 0.161 2.947 -2.065", "H -0.195 3.914 1.442", "H -1.704 2.106 0.937", "H -4.286 -0.110 -1.551", "H -4.258 -1.715 0.100", "H -2.983 -2.956 -2.596", "H -4.339 -2.233 -2.481", "H -2.409 -2.858 -0.396", "H -2.456 -2.464 1.114", "H -2.210 0.447 -1.744", "H -2.963 1.486 -0.870"], "saddle 1": ["O 2.565 -0.677 0.921", "Si 1.270 0.096 0.190", "F 2.356 0.827 -0.937", "Si 0.443 2.168 0.956", "Si 0.703 3.661 -0.838", "Si -0.426 2.845 -2.732", "Si -2.714 2.761 -2.213", "Si -3.047 1.284 -0.419", "Si -1.854 2.105 1.429", "Si -2.330 -0.852 -1.078", "Si -0.036 -0.811 -1.574", "Si 0.220 0.677 -3.372", "O 0.064 -0.584 2.781", "O -0.008 -0.855 1.357", "F 1.685 -4.341 1.871", "O 2.176 -2.186 3.191", "O -0.352 -3.237 1.139", "O 3.162 -3.286 -0.143", "H 2.427 -1.174 1.758", "H 1.181 2.703 2.140", "H 0.117 4.997 -0.520", "H 2.140 3.888 -1.158", "H -0.225 3.781 -3.879", "H -3.493 2.305 -3.400", "H -3.210 4.119 -1.849", "H -4.503 1.238 -0.088", "H -2.162 1.291 2.636", "H -2.350 3.486 1.701", "H -2.665 -1.846 -0.023", "H -3.108 -1.232 -2.294", "H 0.409 -2.172 -1.997", "H -0.655 0.279 -4.514", "H 1.619 0.680 -3.882", "H 0.811 -1.168 3.079", "H -0.189 -2.075 1.258", "H 2.062 -3.094 2.789", "H 2.813 -2.258 3.915", "H -1.103 -3.512 1.688", "H 0.502 -3.752 1.470", "H 3.053 -2.340 0.077", "H 2.650 -3.740 0.566"], "intermediate 1": ["O 2.741 -0.876 1.364", "Si 1.631 -0.075 0.347", "F 2.979 0.501 -0.632", "Si 0.927 2.127 0.833", "Si 1.448 3.479 -1.013", "Si 0.454 2.612 -2.959", "Si -1.876 2.620 -2.665", "Si -2.441 1.272 -0.826", "Si -1.406 2.219 1.058", "Si -1.756 -0.922 -1.316", "Si 0.574 -0.977 -1.580", "Si 1.100 0.398 -3.406", "O 0.248 -0.581 2.669", "O 0.257 -0.856 1.230", "F -1.778 -3.898 2.759", "O -2.361 -1.253 3.071", "O 0.049 -3.475 1.316", "O 2.543 -3.424 2.340", "H 3.661 -0.677 1.135", "H 1.563 2.730 2.046", "H 0.934 4.870 -0.836", "H 2.921 3.591 -1.213", "H 0.797 3.477 -4.128", "H -2.544 2.117 -3.899", "H -2.357 4.014 -2.439", "H -3.924 1.302 -0.648", "H -1.886 1.556 2.300", "H -1.868 3.638 1.130", "H -2.223 -1.859 -0.258", "H -2.453 -1.319 -2.576", "H 1.008 -2.375 -1.889", "H 0.377 -0.042 -4.636", "H 2.556 0.342 -3.721", "H -0.712 -0.739 2.866", "H 0.074 -2.478 1.201", "H -2.861 -0.965 2.292", "H -2.268 -2.226 2.968", "H -0.928 -3.734 2.119", "H 0.935 -3.659 1.728", "H 3.210 -3.953 1.877", "H 2.655 -2.503 1.990"], "saddle 2": ["O 2.118 0.244 0.310", "Si 0.609 -0.046 0.992", "F 1.315 -0.369 2.532", "Si -0.106 -2.298 0.827", "Si -2.421 -2.525 1.155", "Si -3.633 -1.543 -0.594", "Si -3.015 -2.554 -2.620", "Si -0.717 -2.258 -2.990", "Si 0.444 -3.280 -1.232", "Si -0.187 0.024 -2.953", "Si -0.745 0.961 -0.866", "Si -3.071 0.729 -0.686", "O -0.315 1.252 1.620", "O -0.168 1.656 3.146", "F 2.583 2.514 -1.139", "O 4.124 1.106 1.979", "O 3.225 3.453 0.956", "O 1.061 3.997 2.448", "H 2.193 0.936 -0.379", "H 0.548 -3.141 1.877", "H -2.766 -3.973 1.254", "H -2.816 -1.894 2.447", "H -5.097 -1.733 -0.369", "H -3.793 -1.949 -3.739", "H -3.340 -4.008 -2.591", "H -0.334 -2.884 -4.291", "H 1.913 -3.169 -1.468", "H 0.118 -4.735 -1.189", "H 1.273 0.168 -3.224", "H -0.897 0.710 -4.074", "H -0.498 2.426 -1.044", "H -3.578 1.402 0.545", "H -3.785 1.353 -1.840", "H 2.422 3.666 1.510", "H 0.481 0.981 3.437", "H 3.449 0.652 1.417", "H 4.981 0.819 1.631", "H 3.652 2.676 1.405", "H 2.851 2.965 -0.221", "H 1.282 4.504 3.244", "H 0.638 3.165 2.777"], "the products' complex": ["O 1.044 -1.563 -2.239", "Si 0.913 -0.064 -1.651", "F 1.066 0.900 -2.954", "Si 2.503 0.579 -0.069", "Si 1.862 -0.177 2.061", "Si 0.019 0.971 2.962", "Si 0.404 3.285 2.884", "Si 0.715 3.957 0.656", "Si 2.668 2.920 -0.133", "Si -1.196 3.431 -0.607", "Si -1.775 1.159 -0.419", "Si -1.994 0.540 1.833", "O -0.583 0.210 -1.078", "O -2.809 -2.741 -0.968", "F 1.345 -3.517 -0.798", "O -0.003 -5.064 -2.535", "O -0.746 -3.281 0.729", "O -1.360 -2.659 -3.325", "H 1.199 -2.380 -1.615", "H 3.817 -0.022 -0.434", "H 1.569 -1.635 2.001", "H 3.014 0.017 2.987", "H -0.123 0.542 4.384", "H -0.757 4.003 3.480", "H 1.616 3.630 3.677", "H 0.922 5.434 0.607", "H 3.799 3.356 0.733", "H 2.964 3.353 -1.526", "H -0.983 3.793 -2.036", "H -2.336 4.237 -0.086", "H -3.029 0.888 -1.174", "H -2.365 -0.897 1.944", "H -3.073 1.354 2.460", "H -0.552 -4.350 -2.923", "H -2.085 -2.876 -0.303", "H -3.287 -1.952 -0.672", "H 0.540 -4.579 -1.870", "H -0.550 -2.618 1.406", "H 0.086 -3.357 0.183", "H -1.926 -2.622 -2.519", "H -0.536 -2.205 -3.054"]}, "run_times": ["search by a learned potential (OrbMol-v2) plus a model of solvation (41 atoms): 1,397 s on 32 vCPUs (AMD EPYC).", "convergence of saddles, with the descents to their ends, by B3LYP-D4 in C-PCM water, in PySCF, 2 runs (41 atoms): 2,525 to 3,056 s each on 32 vCPUs (AMD EPYC).", "relaxation of the lowest candidates by B3LYP-D4 in C-PCM water, in PySCF, 3 runs (41 atoms): 1,376 to 1,954 s each on 32 vCPUs (AMD EPYC).", "vibrations by B3LYP-D4 in C-PCM water, in PySCF, 17 runs (27 to 41 atoms): 934 to 2,181 s each on 32 vCPUs (AMD EPYC, Intel Xeon).", "search by a learned potential (OrbMol-v2) plus a model of solvation, 3 runs (14 to 28 atoms): 46 to 355 s each on 16 vCPUs (AMD EPYC, Intel Xeon).", "relaxation of the lowest candidates by B3LYP-D4 in C-PCM water, in PySCF, 2 runs (27 to 28 atoms): 264 to 697 s each on 16 vCPUs (AMD EPYC).", "relaxation of the lowest candidates by B3LYP-D4 in C-PCM water, in PySCF, 3 runs (3 to 14 atoms): 17 to 152 s each on 4 vCPUs (AMD EPYC).", "vibrations by B3LYP-D4 in C-PCM water, in PySCF, 3 runs (3 to 14 atoms): 7 to 247 s each on 4 vCPUs (AMD EPYC).", "search by a learned potential (OrbMol-v2) plus a model of solvation, 2 runs (3 to 4 atoms): 10 to 60 s each on 4 vCPUs (AMD EPYC).", "def2-TZVPD single points in PySCF, in four functionals in SMD water, and in ωB97M-V also in C-PCM and a vacuum, 5 runs (41 atoms): 1,077 to 1,799 s each on 16 vCPUs (AMD EPYC, Intel Xeon).", "def2-TZVPD single points in PySCF, in four functionals in SMD water, and in ωB97M-V also in C-PCM and a vacuum, 2 runs (27 to 28 atoms): 542 to 687 s each on 8 vCPUs (AMD EPYC, Intel Xeon).", "def2-TZVPD single points in PySCF, in four functionals in SMD water, and in ωB97M-V also in C-PCM and a vacuum, 3 runs (3 to 14 atoms): 18 to 172 s each on 4 vCPUs (AMD EPYC)."]}